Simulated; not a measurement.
{"formula": "Y8CuAl3", "space_group": "P6_3mc", "property": "surface energy and work function", "of": {"face": "(1 0 -1 0)", "termination": "half a plane of Y, with Y at 0.48 Å beneath it as cut"}, "method": {"name": "r²SCAN on a slab", "program": "dft", "known_error": "In our r²SCAN tests, work functions were 0.2 eV too low on average and up to 0.7 (37 faces of 16 crystals), and five elements' mean surface energies within 21% of measurement; compounds' are untested."}, "notes": ["The surface stress is rough: in our test on one face of a metal, it went from 0.8 to 1.9 N/m with the mesh and the thickness.", "The cut leaves half of one plane on each side, and a face that ends in a whole plane can have very different values.", "The cut breaks 19.9 Y–Al (3.03 to 3.74 Å) and 19.9 Y–Y (3.47 to 3.60 Å) bonds per nm², for the two new faces together.", "The slab is bare and stoichiometric. A learned potential (PET-OMat) chose its cut and starting positions, from which r²SCAN relaxed it. A reconstruction may have been missed, and no other thickness was tried."], "values": {"surface_energy_J_per_m2": 1.24, "work_function_eV": 2.99, "tensile_surface_stress_averaged_over_directions_N_per_m": 0.9, "outer_atoms_move_out_from_slab_middle_A": {"Y": -0.36}}, "structure": {"cell": {"a": 10.379, "c": 6.778}, "sites": [["Y", "2a", 0, 0, 0], ["Y", "2b", "1/3", "2/3", 0.1171], ["Y", "6c", 0.1717, 0.8283, 0.7655], ["Y", "6c", 0.473, 0.527, 0.4797], ["Cu", "2b", "1/3", "2/3", 0.7131], ["Al", "6c", 0.1647, 0.8353, 0.246]], "relaxed_in": "r²SCAN", "starting_structure": "a guess, made by putting other elements into another crystal's structure, and relaxing or resizing it with learned potentials", "slab": {"atoms": 96, "thickness_A": 18.0, "surface_cell": {"a": 6.78, "b": 20.76, "gamma": 90.0}}}, "ground_state": {"method": "r²SCAN", "program": "dft", "energy_above_hull_meV_per_atom": 3, "magnetic_order": "none"}, "notes_on_the_results": {"notes": ["Another cut of this face gives 1.27 J/m², as the mean of its two sides."]}, "run_times": {"this_property": ["The learned potential PET-OMat, first guess at the structure, which DFT may not use (24 atoms): 6 s on 4 vCPUs (AMD EPYC).", "The learned potential PET-OMat, screening and relaxations of candidate slabs, 3 runs (at most 96 atoms): from 79 s (1 face) to 4.3 min (11 faces) on 16 vCPUs, summing to 8.0 min.", "r²SCAN relaxation in a fixed cell, 6 runs (cell with vacuum): from 52 s (48 atoms, 16 k-points, 6 steps) to 12 min (96 atoms, 12 k-points, 6 steps) on 16 vCPUs, summing to 30 min.", "r²SCAN single point, 11 runs: from 24 s (24 atoms, 360 k-points) to 5.1 min (96 atoms, 24 k-points, cell with vacuum) on 16 vCPUs, summing to 22 min.", "Together these used 16 vCPU-hours.", "These runs were for 6 cuts of its faces together."]}}